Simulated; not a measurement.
{"formula": "K3MnCrO8", "space_group": "R3m", "property": "Bader charges", "method": {"name": "r²SCAN, with Bader's analysis of the density", "program": "our DFT code", "known_error": "In our tests on over 100 crystals, our DFT code's and VASP's mean charges of an element differed by 0.01 e in the median, and by about 0.3 e at most, in perchlorates, where our DFT code's match a calculation with all the electrons."}, "notes": ["Sites are numbered by element in the order of the structure's list, and are given only where an element's atoms differ by 0.05 e or more.", "A Bader charge is not an oxidation state: in a salt it's usually smaller, and in an alloy it also counts how the atoms share the space.", "Our own script averages the atoms' charges, and gives any maximum of the density on a bond between two like atoms of a non-metal or metalloid to those atoms."], "structure": {"cell": {"a": 5.755, "c": 21.16}, "sites": [["K", "3a", 0, 0, 0], ["K", "3a", 0, 0, 0.1935], ["K", "3a", 0, 0, 0.4054], ["Mn", "3a", 0, 0, 0.6066], ["Cr", "3a", 0, 0, 0.7921], ["O", "3a", 0, 0, 0.5316], ["O", "3a", 0, 0, 0.8696], ["O", "9b", 0.1547, 0.8453, 0.7653], ["O", "9b", 0.1821, 0.8179, 0.2984]], "relaxed_in": "r²SCAN", "starting_structure": "a calculated one from the Materials Project"}, "values": {"mean_charges_e": {"K": 0.89, "Mn": 2.08, "Cr": 2.17, "O": -0.86}, "charges_of_unlike_sites_e": {"O1": -0.73, "O2": -0.96, "O3": -0.98, "O4": -0.77}, "mean_basin_volumes_Å3": {"K": 18.6, "Mn": 7.0, "Cr": 7.1, "O": 16.6}}, "ground_state": {"method": "r²SCAN", "program": "our DFT code", "energy_above_hull_meV_per_atom": 8, "magnetic_order": "none"}, "notes_on_the_results": {"notes": ["The remaining notes are on the crystal's structure and ground state.", "At its size, the gap in r²SCAN is typically 20 to 40% too narrow, by our tests, and can be under half the real one."]}, "run_times": {"this_property": ["Our DFT code, r²SCAN single point with Bader charges (13 atoms, 196 k-points): 26 s on 4 vCPUs (AMD EPYC)."]}}